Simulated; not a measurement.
{"formula": "PtAu2Sn4", "space_group": "C2/m", "property": "Mössbauer parameters", "of": {"nucleus": "197Au"}, "method": {"name": "r²SCAN", "program": "dft", "known_error": "Those of linear gold(I) were 11 to 38% too small, and those of square-planar gold(III) up to 1.9 mm/s off, most of all where the measured one is near zero."}, "notes": ["Spin–orbit coupling is left out, which can move the gradients at and beside Pt, Au and Sn. In our tests it moved some heavy elements' by next to nothing, and Bi's in Bi₂Se₃ by over half.", "The line was fitted to shifts from −1.47 to +2.45 mm/s, so one outside that range may be further off."], "structure": {"cell": {"a": 7.721, "b": 4.461, "c": 9.676, "beta": 104.28}, "sites": [["Pt", "2a", 0, 0, 0], ["Au", "4i", 0.1071, 0, 0.2952], ["Sn", "4i", 0.1955, 0, 0.6017], ["Sn", "4i", 0.3724, 0, 0.1186]], "relaxed_in": "r²SCAN", "starting_structure": "a calculated one from the Alexandria database"}, "values": {"sites": {"Au": {"isomer_shift_mm_per_s": null, "quadrupole_splitting_mm_per_s": -1.07, "Vzz_1e21_V_per_m2": -10.1, "asymmetry": 0.18, "Vzz_axis": "along its bonds to Pt and Sn"}}}, "ground_state": {"method": "r²SCAN", "program": "dft", "energy_above_hull_meV_per_atom": 58, "magnetic_order": "none"}, "notes_on_the_results": {"notes": ["The parameters are for atoms at rest. Velocities are for the γ ray of 77.3 keV. The splitting has the sign of eQVzz, for the ground level's tabulated quadrupole moment Q of +547 mb (Stone, IAEA, INDC(NDS)-0833, 2021).", "At Au the isomer shift comes out as +2.69 mm/s.", "By Löwdin's projections in the DFT code, Au's d orbitals hold 9.59 electrons, and dxy + dx²−y² − (dxz + dyz)/2 − dz² is +0.02, with z along the axis of Vzz. These counts move charge from anions to cations, so they compare only between sites with like neighbours, and to about 0.03 electron. A positive imbalance makes Vzz more positive, but uneven p orbitals, which aren't counted, often outweigh it.", "The isomer shift is against a source in Pt, from the density at the nucleus by a straight line that is fitted to the measured shifts of 12 sites. It misses those by nearly a fifth of their range, so the shift isn't given as a value.", "The remaining notes are on the crystal's structure and ground state.", "Another structure of this formula, one from Alexandria in space group C2/m too but with its atoms arranged differently, lies 51 meV per atom below the crystal."]}, "run_times": {"this_property": ["r²SCAN single point with electric field gradients (7 atoms, 2,592 k-points): 92 s on 16 vCPUs (Intel Xeon).", "r²SCAN single point with electric field gradients on a coarser k-mesh as a check (7 atoms, 1,176 k-points): 2.5 min on 4 vCPUs (Intel Xeon).", "r²SCAN single point (7 atoms, 605 k-points): 6 s on 16 vCPUs (AMD EPYC).", "Together these used 36 vCPU-minutes."]}}